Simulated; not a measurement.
{"formula": "NbPdAs2", "space_group": "Pnma", "property": "plasma frequency and Fermi velocity", "method": {"name": "r²SCAN", "program": "The DFT code and BoltzTraP2 26.3.1", "known_error": "In our tests on 28 metals, its plasma frequencies missed the measured ones by 13% in the median and were mostly too high, most of all in the magnets Fe and FeSn, at 1.7 and 2.6 times the measured."}, "notes": ["BoltzTraP2 interpolated the bands from 2358 irreducible k-points. The sums over the Fermi surface are at 300 K, without spin–orbit coupling. The plasma frequency is Drude's, unscreened. All electrons are taken to have one mean free path λ, which isn't calculated. Correlations that make electrons heavier are left out."], "values": {"plasma_frequency_eV": 2.99, "rms_fermi_velocity_1e5_m_per_s": 4.57, "resistivity_times_mean_free_path_1e-16_ohm_m2": 26.2, "lowest_plasma_frequency_eV": 2.43, "highest_plasma_frequency_eV": 3.35, "resistivity_times_mean_free_path_along_best_axis_1e-16_ohm_m2": 21.9, "resistivity_times_mean_free_path_along_worst_axis_1e-16_ohm_m2": 38.7}, "structure": {"cell": {"a": 5.855, "b": 3.55, "c": 12.906}, "sites": [["Nb", "4c", 0.0134, 0.25, 0.1699], ["Pd", "4c", 0.0261, 0.25, 0.4086], ["As", "4c", 0.1607, 0.25, 0.7014], ["As", "4c", 0.1749, 0.25, 0.9638]], "relaxed_in": "r²SCAN", "starting_structure": "a calculated one from the Alexandria database"}, "ground_state": {"method": "r²SCAN", "program": "dft", "energy_above_hull_meV_per_atom": 0, "magnetic_order": "none"}, "notes_on_the_results": {"notes": ["The plasma frequency is 3.35 eV along b, 3.12 along a and 2.43 along c, with a root mean square of 2.99. On their own k-mesh, these sums have 0.27 states per eV and atom at the Fermi level.", "The resistivity times λ is 21.9 × 10⁻¹⁶ Ω m² along b, 23.2 along a and 38.7 along c, with a harmonic mean of 26.2."]}, "run_times": {"this_property": ["r²SCAN single point with band energies, 11 runs (16 atoms, 160 k-points): from 11 s (bands at 60 k-points) to 62 s (bands at 786 k-points) on 16 vCPUs (AMD EPYC), summing to 7.8 min.", "BoltzTraP2, band interpolation and Boltzmann transport, 5 runs (16 atoms): from 2 s (6 bands, 60 irreducible k-points) to 28 s (8 bands, 2,358 irreducible k-points) on 4 vCPUs (AMD EPYC), summing to 43 s.", "Together these used 2.1 vCPU-hours."]}}